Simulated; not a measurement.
{"formula": "LaCuOTe", "space_group": "P4/nmm", "property": "relaxed structure and ground state", "method": {"name": "MS2", "program": "VASP 6.6.1", "in_general": "The crystal is relaxed with density functional theory in VASP, a plane-wave PAW code, using MS2, a meta-GGA functional, with spin. DFT starts from a learned potential's guess (PET-MAD or PET-OMat) where that lies near the starting structure, and from the starting structure too where the guess goes far. A few collinear magnetic orders are tried wherever a moment survives, and the relaxation keeps the starting symmetry unless such an order lowers it. All this is at 0 K, for perfectly ordered crystals, without zero-point energy, spin–orbit coupling, a Hubbard U or long-range dispersion forces. VASP gives the energies, forces and stresses, and our own optimiser moves the atoms and the cell, with the stress corrected for the finite cutoff. In our tests, runs on one structure settled in states up to 0.17 eV per atom apart, and volumes were up to 8% too small.", "caveats": ["Spin–orbit coupling, which is left out, may narrow this gap. In our tests on 257 tellurides, pooled over methods from PBE and r²SCAN to hybrids and G₀W₀, it took 0.2 eV off the gap in the median, and up to 0.6."]}, "structure": {"origin_choice": 2, "cell": {"a": 4.146, "c": 9.247}, "sites": [["La", "2c", 0.25, 0.25, 0.3724], ["Cu", "2a", 0.75, 0.25, 0], ["O", "2b", 0.75, 0.25, 0.5], ["Te", "2c", 0.25, 0.25, 0.8272]], "relaxed_in": "MS2", "starting_structure": "a calculated one from the Materials Project", "before_relaxation": {"space_group": "P4/nmm", "origin_choice": 2, "cell": {"a": 4.183, "c": 9.385}, "sites": [["La", "2c", 0.25, 0.25, 0.3737], ["Cu", "2a", 0.75, 0.25, 0], ["O", "2b", 0.75, 0.25, 0.5], ["Te", "2c", 0.25, 0.25, 0.8244]]}}, "values": {"volume_Å3_per_atom": 19.87, "density_g_per_cm3": 7.23, "formation_energy_eV_per_atom": -1.949, "band_gap_eV": 1.2, "least_direct_gap_eV": 1.2, "magnetic_order": "none"}, "notes_on_the_results": {"notes": ["Relaxed LaCuOTe: space group P4/nmm, 8 atoms in the primitive cell, 19.87 Å³ per atom, 7.23 g/cm³", "Neighbours: La has 4 O at 2.39 Å and 4 Te at 3.46 Å [LaO₄Te₄ square antiprism; 1 more Te at 4.21 Å]. Cu has 4 Te at 2.62 Å and 4 Cu at 2.93 Å [CuTe₄ tetrahedron, angles 105 to 112°]. O has 4 La at 2.39 Å. Te has 4 Cu at 2.62 Å and 4 La at 3.46 Å. The shortest La–La distance is 3.76 Å.", "Formation energy: −1.949 eV per atom, from double hcp La (space group P6_3/mmc), fcc Cu (space group Fm-3m), O₂ molecules and trigonal Te (space group P3_121).", "Magnetism: no moments survive from a start with parallel spins.", "Band gap (MS2): 1.20 eV, direct, at Γ. Spin–orbit coupling, which is left out, may narrow this gap. In our tests on 257 tellurides, pooled over methods from PBE and r²SCAN to hybrids and G₀W₀, it took 0.2 eV off the gap in the median, and up to 0.6."]}, "run_times": {"this_calculation": ["VASP, MS2 single point, 2 runs (8 atoms): 4.0 min (32 k-points, spin-polarised, light settings) and 12 min (128 k-points) on 4 vCPUs (AMD EPYC).", "The learned potential PET-OMat, finite-difference Hessian to precondition DFT's relaxation (8 atoms): 11 s on 4 vCPUs (AMD EPYC).", "VASP, MS2 relaxation (8 atoms, 32 k-points, 5 steps): 9.5 min on 16 vCPUs (AMD EPYC).", "VASP, MS2 single point with band energies (8 atoms, 64 k-points, bands at 61 k-points): 9.1 min on 4 vCPUs (Intel Xeon).", "Together these used 4.2 vCPU-hours."]}}